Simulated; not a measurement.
{"material": "amorphous Ge₃₄Se₆₆", "family": "infrared chalcogenide glasses", "design": {"base": "Se", "second": "Ge", "second_percent": 34, "third": null, "third_percent": 0, "fourth": null, "fourth_percent": 0}, "nominal_atomic_percent": {"Ge": 34.0, "Se": 66.0}, "method": "One cell of this glass, which learned potentials quenched from the melt and DFT then relaxed. One cell's values scatter about the glass's. The melts were cooled under a load, which was chosen to bring six trial glasses near their measured densities. So fast a quench leaves more disorder than a real glass has, and the composition may really crystallise or unmix. VASP then calculated the cells in r²SCAN+rVV10 at one k-point, without spin. A cell counts as relaxed if no force is over 0.15 eV/Å. A learned potential proposes how the ions follow a strain or a field, and directions in which it slides are pinned. That can leave one cell's modulus a fifth too high. The moduli are Voigt's averages, an upper bound. Neighbours are counted within 0.4 Å of the sum of their covalent radii but not across four-membered rings, and their means are over the atoms. The mean bond length averages each kind of bond's median. The formation energy is from the elements' crystals and molecules, whose runs had their own cutoff and k-meshes, with no correction. The electrons' responses are plain r²SCAN's. The spectrum is of independent electrons on a finer mesh, with the empty bands raised by HSE06's shift. Tauc's line is fitted where α is 100,000 to 400,000 per cm. The index is at 1550 nm, from that spectrum alone. The index leaves out the defects' absorption, below the Tauc gap or under 0.25 eV in r²SCAN. A nearly gapless cell's index can be a fifth from the others'.", "check_against_measurements": {"summary": "Against measurements on chalcogenide films and glasses, this method's mean error, and its root-mean-square error in a change, were: density 3% low and 4% (32 cases, and 1 with no value); Young's modulus 14% low and 20% (32 cases); index 7% high and 11% (18 cases); dielectric constant κ 4% high and 24% (8 cases, and 2 with no value); Tauc gap 22% low and 29% (27 cases). Over amorphous materials of all sorts, they were 1% high and 2% for 50 bond lengths, and 1% high and 13% for 53 coordination numbers. Between like materials the Tauc gap did no better than predicting no change. There were too few cases to judge dielectric constant κ. No formation energy or thermal conductivity was compared.", "properties": {"density": {"bar": "met", "least_change_taken_as_resolved": "10%"}, "Young's modulus": {"bar": "missed, with an error in a change of 20%, against a bar of 13% and 44% for predicting no change", "least_change_taken_as_resolved": "22%"}, "refractive index": {"bar": "missed, with an error in a change of 11%, against a bar of 3.5% and 22% for predicting no change", "least_change_taken_as_resolved": "13%"}, "mean bond length": {"bar": "missed, with an error in a change of 2.7% among films, against a bar of 2% and 22% for predicting no change", "least_change_taken_as_resolved": "4%"}, "mean coordination number": {"bar": "missed, with an error in a change of 13% (15% among films), against a bar of 10% and 69% for predicting no change", "least_change_taken_as_resolved": "17%"}}, "failed": {"Tauc gap, between like materials": "an error in a change of 29%, against a bar of 9% and 24% for predicting no change"}}, "atoms_in_the_cell": {"Ge": 34, "Se": 66}, "density_g_per_cm3": 4.202, "youngs_modulus_gpa": 13.526, "mean_coordination": 2.68, "mean_bond_length_angstrom": 2.382, "formation_energy_ev_per_atom": -0.186, "static_dielectric_constant": 8.6, "refractive_index": 2.538, "tauc_gap_ev": 1.173, "bulk_modulus_gpa": 12.866, "shear_modulus_gpa": 5.105, "electronic_dielectric_constant": 6.227, "hse06_gap_between_levels_at_gamma_ev": 1.315, "failures": [], "structure_from_the_learned_potential": {"cubic_cell_side_angstrom": 14.416, "positions_angstrom": {"Ge": [[11.486, 10.015, 0.543], [3.927, 1.792, 6.853], [0.689, 4.302, 0.637], [0.173, 7.884, 13.898], [5.091, 1.799, 2.679], [5.077, 9.705, 3.468], [12.621, 5.755, 4.201], [1.147, 4.705, 6.176], [9.287, 4.072, 3.8], [5.7, 6.49, 1.878], [12.347, 9.392, 4.159], [0.251, 6.951, 3.432], [11.584, 6.394, 9.444], [5.881, 4.547, 5.375], [6.438, 12.154, 13.192], [14.372, 8.634, 10.363], [11.051, 3.386, 9.114], [14.221, 11.14, 12.957], [5.968, 6.65, 10.415], [3.592, 4.607, 8.798], [6.866, 9.711, 10.692], [1.766, 11.985, 9.58], [4.535, 13.172, 2.653], [11.744, 12.834, 5.64], [8.712, 11.453, 7.994], [8.774, 6.295, 11.7], [14.13, 14.232, 10.678], [13.418, 1.98, 1.013], [11.02, 0.385, 9.437], [1.801, 1.693, 12.888], [7.995, 5.11, 0.637], [5.057, 1.014, 0.025], [11.155, 0.797, 3.898], [7.084, 10.266, 5.688]], "Se": [[10.557, 9.959, 2.72], [7.263, 10.618, 3.365], [3.94, 0.962, 12.243], [2.98, 0.434, 2.986], [6.017, 2.199, 5.706], [12.248, 4.564, 10.794], [11.651, 7.515, 5.44], [8.098, 3.14, 1.977], [4.216, 2.37, 9.133], [0.349, 3.105, 2.636], [10.391, 5.21, 7.769], [9.146, 9.55, 6.651], [6.17, 8.431, 8.852], [5.258, 8.728, 5.631], [12.31, 7.817, 0.04], [13.177, 0.179, 5.002], [3.86, 12.938, 8.894], [1.981, 9.614, 9.499], [4.549, 12.891, 0.146], [7.372, 1.045, 13.762], [13.293, 4.114, 5.77], [6.95, 7.847, 12.38], [9.742, 5.056, 13.458], [11.126, 4.964, 2.565], [5.757, 5.191, 14.256], [5.066, 10.847, 11.702], [7.359, 13.962, 11.953], [7.992, 7.062, 1.976], [9.256, 1.918, 9.763], [2.53, 3.782, 13.731], [1.317, 12.796, 11.943], [12.873, 10.235, 11.268], [9.975, 2.359, 5.255], [1.784, 6.805, 5.202], [10.82, 12.777, 8.03], [1.261, 4.931, 8.52], [0.599, 1.987, 10.835], [2.309, 2.779, 5.382], [14.349, 13.126, 8.572], [1.393, 6.532, 1.223], [12.9, 10.833, 5.983], [9.936, 13.17, 4.201], [8.732, 11.148, 10.355], [13.243, 7.791, 8.46], [3.434, 13.842, 6.731], [13.07, 3.837, 13.96], [7.515, 4.885, 10.273], [6.77, 12.273, 6.964], [11.339, 0.978, 1.533], [3.804, 5.874, 10.816], [0.462, 0.359, 14.409], [8.055, 5.506, 5.293], [7.846, 10.949, 0.285], [10.187, 7.863, 10.664], [12.516, 1.74, 8.199], [4.851, 5.813, 7.175], [6.551, 14.169, 3.115], [0.438, 6.77, 11.824], [11.906, 14.041, 11.512], [3.408, 11.345, 3.634], [1.52, 9.821, 13.918], [4.39, 8.451, 1.592], [12.822, 11.991, 0.255], [0.009, 9.259, 3.037], [9.59, 9.864, 13.484], [4.571, 5.073, 3.432]]}}, "structure_relaxed_by_dft": {"cubic_cell_side_angstrom": 14.479, "positions_angstrom": {"Ge": [[11.61, 9.928, 0.338], [3.925, 1.92, 6.915], [0.836, 4.08, 1.172], [0.437, 7.686, 13.874], [4.969, 1.789, 2.506], [5.106, 9.679, 3.389], [12.725, 5.59, 4.342], [1.09, 4.756, 6.413], [9.352, 3.972, 3.801], [5.772, 6.53, 1.951], [12.328, 9.213, 3.983], [0.307, 6.757, 3.642], [11.763, 6.501, 9.45], [6.025, 4.56, 5.482], [6.511, 12.209, 13.245], [14.362, 8.92, 10.155], [11.176, 3.447, 9.65], [14.295, 11.167, 12.907], [6.057, 6.78, 10.433], [3.661, 4.714, 8.886], [7.066, 9.877, 10.604], [1.589, 12.331, 9.536], [4.545, 13.189, 2.698], [11.525, 12.669, 5.355], [8.886, 11.489, 7.797], [8.894, 6.442, 11.724], [14.054, 0.055, 10.879], [13.435, 1.845, 0.959], [10.464, 0.319, 10.043], [1.842, 1.694, 13.107], [8.091, 5.244, 0.615], [5.088, 0.86, 0.037], [11.048, 0.604, 3.594], [7.123, 10.152, 5.626]], "Se": [[10.573, 9.705, 2.487], [7.269, 10.645, 3.309], [3.952, 0.941, 12.362], [2.919, 0.344, 2.88], [6.077, 2.222, 5.87], [12.703, 4.86, 10.855], [11.569, 7.394, 5.339], [8.117, 3.241, 1.915], [4.132, 2.422, 9.214], [0.128, 2.6, 2.891], [10.461, 5.116, 8.059], [9.222, 9.499, 6.525], [6.186, 8.577, 8.857], [5.367, 8.543, 5.459], [12.422, 7.947, 13.959], [12.979, 0.031, 4.847], [3.769, 13.18, 8.889], [1.805, 10.017, 9.15], [4.589, 12.823, 0.146], [7.428, 0.944, 13.891], [13.324, 4.062, 6.054], [7.091, 8.025, 12.341], [9.873, 5.286, 13.546], [11.293, 4.736, 2.653], [5.843, 5.315, 14.332], [5.234, 10.932, 11.669], [7.359, 14.047, 11.993], [8.067, 7.136, 2.05], [9.529, 2.472, 10.987], [2.691, 3.536, 14.312], [1.255, 12.972, 11.919], [12.914, 10.536, 11.108], [9.782, 2.037, 5.046], [1.513, 6.963, 5.654], [10.511, 13.194, 7.497], [1.297, 4.948, 8.726], [0.635, 2.181, 11.119], [2.524, 3.134, 5.392], [14.353, 13.701, 8.655], [1.839, 5.993, 2.026], [12.844, 10.758, 5.709], [9.981, 12.944, 3.582], [8.924, 11.313, 10.2], [13.146, 8.051, 8.297], [3.372, 14.055, 6.736], [13.393, 3.927, 14.259], [7.569, 4.974, 10.392], [6.698, 12.009, 7.041], [11.268, 0.97, 1.242], [3.856, 6.069, 10.847], [0.487, 0.245, 0.002], [8.248, 5.418, 5.375], [7.963, 11.112, 0.284], [10.299, 7.966, 10.635], [12.116, 1.587, 8.581], [5.004, 5.861, 7.284], [6.504, 14.31, 3.145], [0.528, 7.112, 11.458], [12.039, 14.206, 11.953], [3.476, 11.347, 3.713], [1.563, 9.904, 13.721], [4.425, 8.443, 1.506], [12.921, 11.911, 0.244], [14.362, 8.915, 2.811], [9.605, 10.025, 13.425], [4.632, 5.264, 3.647]]}}, "run_times": ["melt and quench on a learned NEP in LAMMPS, and an anneal on PET-MAD-S 1.6, 6 runs (100 atoms): 738 to 1,426 s each on 4 vCPUs (AMD EPYC, Intel Xeon).", "r²SCAN+rVV10 relaxation in VASP, 6 runs (100 atoms): 530 to 1,140 s each on 16 vCPUs (AMD EPYC, Intel Xeon).", "r²SCAN response to a field in VASP, 4 runs (100 atoms): 1,056 to 2,379 s each on 16 vCPUs (AMD EPYC, Intel Xeon).", "r²SCAN+rVV10 force constants in VASP, 4 runs (100 atoms): 523 to 826 s each on 16 vCPUs (AMD EPYC, Intel Xeon).", "r²SCAN+rVV10 elastic constants in VASP, 6 runs (100 atoms): 701 to 1,285 s each on 16 vCPUs (AMD EPYC, Intel Xeon).", "HSE06 levels in VASP, 4 runs (100 atoms): 161 to 262 s each on 16 vCPUs (AMD EPYC, Intel Xeon).", "r²SCAN optical spectrum in VASP, 4 runs (100 atoms): 353 to 557 s each on 16 vCPUs (AMD EPYC, Intel Xeon)."]}